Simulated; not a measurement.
{"molecule": "PtI", "what": "How platinum monoiodide ionises, takes up an electron and breaks into ions, in the gas", "formula": "IPt", "about": "Each species is calculated as one molecule in vacuum, in its lowest form found. Molecules are chosen to fill series, and some have never been made.", "series": ["The ions of MI, in the gas", "The ions of PtX, in the gas", "The ions of PtIₙ, in the gas", "Ions by the loss of I from MI, in the gas", "Ions by the loss of X from PtX, in the gas", "Ions by the loss of I from PtIₙ, in the gas"], "method": {"program": "PySCF 2.15.1, with density fitting. Our own code converges most of its orbitals, by direct minimisation, moves the atoms, and does some of its sums in a faster order.", "structures": "Relaxed in ωB97X-D3(BJ) and def2-TZVP (def2-SVP on C and H past 12 atoms), with core potentials beyond Kr, and with diffuse s and p functions for an anion. Differences of its forces gave the harmonic vibrations. Hirshfeld's charges and spins rest on spherical, spin-restricted Hartree–Fock atoms in their ground configurations, with fractional fillings.", "search": "A neutral's shapes, conformers and spins were searched with the learned potential OrbMol-v2, and then with DFT. Each ion was relaxed in its likely spins, first in def2-SVP, from the neutral's structure, from forms that the potential proposed and, with up to 8 atoms, from stretched and bent ones. It's the lowest form that any start reached, even if its bonds changed. Other isomers weren't searched for, and may lie lower.", "energies": "Differences of single points on those structures, with all electrons and scalar relativity (X2C), in x2c-TZVPPall with diffuse s, p and d functions (on H, x2c-TZVPall with a diffuse s). Each electronic state is the lowest found in ωB97X-D3(BJ), and the other methods start from it. Open shells are unrestricted, and so is a singlet where that was found to lower it. The main method is ωB97M-V, whose VV10 term is added after convergence, and B2GP-PLYP is a double hybrid. Each species has the spin that is lowest in ωB97M-V, unless all three other functionals put another lower. PBE0, and r²SCAN more so, tend to spread a hole or an extra electron too widely, which makes such ions too stable. An anion counts only if it holds its electron, in ωB97M-V and at its own structure, since the energy of one that doesn't depends on the basis.", "CCSD(T)": "On BHandHLYP's determinant of the same state, in x2c-QZVPPall with diffuse s to f functions (on H, x2c-TZVPPall with diffuse s and p). The empty orbitals are cut to the natural ones with fillings over about 10⁻⁴, and MP2 adds the rest. The valence is correlated, with the outer core of groups 1 to 12 and the filled d shell of groups 13 and 14. It isn't extrapolated to a complete basis.", "shared_terms": "Every method's value includes the same spin–orbit shift, from two-component X2C with Boettger's screening, in a split-valence basis, with 30% exact and 70% non-collinear Slater exchange, whose spin part is scaled where a transition metal's spin would otherwise change. In tests that scaling itself lowered a state by up to 0.14 eV (2% of an ionisation energy), and which states had it isn't recorded. The shift can also miss much of a degenerate level's lowering, which matters most in small radicals of heavy metals. Adiabatic values and thresholds are for 0 K, with the same unscaled zero-point energies. Vertical ones have none. An affinity is positive where the anion lies below the neutral.", "neutrals_whose_search_was_refined_in_PBE0-D3(BJ)_in_dft": ["PtI"]}, "checks_against_measurements": ["On 24 measured vertical ionisation energies of transition metals' compounds (d⁰ and d¹⁰ halides and oxides, metallocenes and two carbonyls), ωB97M-V is off by a mean of 0.22 eV (2.3%), which passes the limit of 5% that was set beforehand, as do its trends. It had no case like this one, so this counts as unchecked.", "On 23 measured adiabatic ionisation energies of transition metals' compounds (small oxides, carbonyls, Cp compounds and three monofluorides), ωB97M-V is off by a mean of 0.22 eV (2.9%), which passes the limit of 5% that was set beforehand, as do its trends. It had no case like this one, so this counts as unchecked.", "On 36 measured adiabatic electron affinities of transition metals' compounds (mostly oxides and carbonyls, with only two halides), ωB97M-V is off by a mean of 0.20 eV (9.8%), which passes the limit of 12% that was set beforehand, as do its trends. It had no case like this one, so this counts as unchecked.", "On 14 measured vertical detachment energies (two thirds of them of metal halides' closed-shell anions), ωB97M-V is off by a mean of 0.13 eV (2.7%), but that is too few to judge. It gave no value for 1 more. Its mean signed error is -2.0%, and its largest is 0.22 eV. Its differences between related molecules are 17% off, and 5 of the 5 that are clearly not zero have the right sign. The other methods' mean errors are PBE0-D3(BJ) 11.1% on 14, r²SCAN-D4 15.0% on 14, B2GP-PLYP-D3(BJ) 5.4% on 14, CCSD(T) 1.2% on 14.", "On 16 measured thresholds of dissociative ionisation (of halomethanes, three hydrides and three carbonyls), ωB97M-V is off by a mean of 0.25 eV (2.1%), which passes the limit of 3% that was set beforehand, as do its trends. It had no case like this one, so this counts as unchecked.", "Vertical affinities and the other thresholds have no check of their own."], "check_of_the_search": "120 of these molecules, of up to 25 atoms, were drawn at random and calculated again from other starts, with twice the search. Of 63 main-group ones, 59 kept their ionisation energies and adiabatic affinity within 0.05 eV (about 0.5% of an ionisation energy), and in 1 a value changed by over 0.2 eV or only one search found the ion. Of 57 with a transition metal, 54 kept their ionisation energies and adiabatic affinity within 0.05 eV (about 0.5% of an ionisation energy), and in none a value changed by over 0.2 eV or only one search found the ion.", "check_in_a_second_code": "Psi4 1.11 repeated ωB97M-V's single points for 56 small molecules drawn at random, from its own first guess and with no search for the electronic state. Of 99 adiabatic ionisation energies and affinities, 88 agree within 0.02 eV (about 0.2% of an ionisation energy, or 1% of an affinity), and 9 differ by over 0.1 eV. In 8 of those Psi4's total energies are the higher, as they would be if it stopped in a higher state. The median difference is 0.3 meV. ", "doubts": ["ωB97X-D3(BJ)'s bonds from iodine to heavy atoms are often 1 to 2% shorter than PBE0-D3(BJ)'s, and probably too short and stiff. We estimate that this lowers every method's vertical affinity and detachment energy by about 0.05 eV for each iodine, and by up to 0.3 eV (10 to 17%) in SnI4.", "Some of these results are doubtful; see the notes after them."], "ionisation": {"vertical_ionisation_energy": {"eV": {"ωB97M-V": 8.68, "PBE0-D3(BJ)": 8.62, "r²SCAN-D4": 8.47, "B2GP-PLYP-D3(BJ)": 8.69, "CCSD(T)": 8.65}, "agreement": "They agree on its sign, and span 0.22 eV (3% of ωB97M-V's).", "of_which_eV": {"spin–orbit": -0.28}}, "adiabatic_ionisation_energy": {"eV": {"ωB97M-V": 8.8, "PBE0-D3(BJ)": 8.74, "r²SCAN-D4": 8.59, "B2GP-PLYP-D3(BJ)": 8.8, "CCSD(T)": 8.76}, "agreement": "They agree on its sign, and span 0.21 eV (2% of ωB97M-V's).", "of_which_eV": {"zero-point": 0.0, "spin–orbit": -0.16}}, "the_ion's_relaxation_from_the_neutral's_structure_in_ωB97M-V_eV": 0.0, "the_orbital_that_is_emptied_in_ωB97M-V": {"percent_on": {"I 5p": 79, "Pt 5d": 20}, "rms_radius_Å": 1.8, "without_that_electron_it_is_a": "triplet"}}, "attachment": {"vertical_electron_affinity": {"eV": {"ωB97M-V": 2.07, "PBE0-D3(BJ)": 2.17, "r²SCAN-D4": 2.33, "B2GP-PLYP-D3(BJ)": 2.35, "CCSD(T)": 2.4}, "agreement": "They agree on its sign, and span 0.33 eV (16% of ωB97M-V's).", "of_which_eV": {"spin–orbit": -0.43}}, "adiabatic_electron_affinity": {"eV": {"ωB97M-V": 2.07, "PBE0-D3(BJ)": 2.17, "r²SCAN-D4": 2.34, "B2GP-PLYP-D3(BJ)": 2.36, "CCSD(T)": 2.41}, "agreement": "They agree on its sign, and span 0.34 eV (16% of ωB97M-V's).", "of_which_eV": {"zero-point": 0.0, "spin–orbit": -0.43}}, "anion's_vertical_detachment_energy": {"eV": {"ωB97M-V": 2.09, "PBE0-D3(BJ)": 2.09, "r²SCAN-D4": 2.09, "B2GP-PLYP-D3(BJ)": 2.38, "CCSD(T)": 2.43}, "agreement": "They agree on its sign, and span 0.34 eV (16% of ωB97M-V's).", "of_which_eV": {"spin–orbit": -0.42}}, "the_ion's_relaxation_from_the_neutral's_structure_in_ωB97M-V_eV": 0.0, "the_extra_electron's_orbital_in_the_relaxed_anion_in_ωB97M-V": {"percent_on": {"Pt 5d": 60, "Pt 6s": 34, "I 5p": 6}, "rms_radius_Å": 1.5, "without_that_electron_it_is_a": "doublet"}}, "breaking": {"a_threshold_is": "The least energy that an electron has to bring, for two parts at rest in their lowest forms. An ion can appear later than that, since no barrier or rate of breaking is calculated, and attachment happens only at the molecule's resonances, which aren't calculated either. A negative threshold means that the step gives out energy. To break a bond into neutrals or an ion pair, an electron usually has to excite the molecule first, which can take several eV more than the energy given. Only the breaks that are listed were calculated, and another, such as one within a ligand or the loss of H2 or HX, may need less.", "breaks": [{"parts": [{"species": "Pt", "name": "platinum atom", "spins": {"Pt": "triplet", "Pt⁺": "doublet", "Pt⁻": "doublet"}, "in_ωB97M-V_eV": {"adiabatic ionisation energy": 8.66, "adiabatic electron affinity": 1.74}}, {"species": "I", "name": "iodine atom", "spins": {"I": "doublet", "I⁺": "triplet", "I⁻": "singlet"}, "in_ωB97M-V_eV": {"adiabatic ionisation energy": 10.32, "adiabatic electron affinity": 2.92}}], "thresholds": [{"bond dissociation energy at 0 K": "PtI → Pt + I", "eV": {"ωB97M-V": 2.51, "PBE0-D3(BJ)": 2.58, "r²SCAN-D4": 2.6, "B2GP-PLYP-D3(BJ)": 2.54, "CCSD(T)": 2.49}, "agreement": "They agree on its sign, and span 0.11 eV (4% of ωB97M-V's).", "of_which_eV": {"zero-point": -0.01, "spin–orbit": -0.21}}, {"dissociative ionisation": "e⁻ + PtI → Pt⁺ + I + 2 e⁻", "eV": {"ωB97M-V": 11.17, "PBE0-D3(BJ)": 11.57, "r²SCAN-D4": 11.79, "B2GP-PLYP-D3(BJ)": 11.46, "CCSD(T)": 11.35}, "agreement": "They agree on its sign, and span 0.62 eV (6% of ωB97M-V's).", "of_which_eV": {"zero-point": -0.01, "spin–orbit": -0.32}, "dissociation_energy_of_PtI⁺_into_these_in_ωB97M-V_eV": 2.37}, {"dissociative ionisation": "e⁻ + PtI → Pt + I⁺ + 2 e⁻", "eV": {"ωB97M-V": 12.83, "PBE0-D3(BJ)": 12.95, "r²SCAN-D4": 12.99, "B2GP-PLYP-D3(BJ)": 12.81, "CCSD(T)": 12.75}, "agreement": "They agree on its sign, and span 0.24 eV (2% of ωB97M-V's).", "of_which_eV": {"zero-point": -0.01, "spin–orbit": -0.42}, "dissociation_energy_of_PtI⁺_into_these_in_ωB97M-V_eV": 4.03}, {"dissociative attachment": "e⁻ + PtI → Pt⁻ + I", "eV": {"ωB97M-V": 0.77, "PBE0-D3(BJ)": 0.69, "r²SCAN-D4": 0.52, "B2GP-PLYP-D3(BJ)": 0.57, "CCSD(T)": 0.37}, "agreement": "They agree on its sign, and span 0.40 eV (52% of ωB97M-V's).", "of_which_eV": {"zero-point": -0.01, "spin–orbit": -0.25}, "dissociation_energy_of_PtI⁻_into_these_in_ωB97M-V_eV": 2.83}, {"dissociative attachment": "e⁻ + PtI → Pt + I⁻", "eV": {"ωB97M-V": -0.42, "PBE0-D3(BJ)": -0.38, "r²SCAN-D4": -0.4, "B2GP-PLYP-D3(BJ)": -0.37, "CCSD(T)": -0.45}, "agreement": "They agree on its sign, and span 0.08 eV (19% of ωB97M-V's).", "of_which_eV": {"zero-point": -0.01, "spin–orbit": 0.1}, "dissociation_energy_of_PtI⁻_into_these_in_ωB97M-V_eV": 1.65}, {"ion pair": "e⁻ + PtI → Pt⁺ + I⁻ + e⁻", "eV": {"ωB97M-V": 8.25, "PBE0-D3(BJ)": 8.6, "r²SCAN-D4": 8.78, "B2GP-PLYP-D3(BJ)": 8.55, "CCSD(T)": 8.41}, "agreement": "They agree on its sign, and span 0.53 eV (6% of ωB97M-V's).", "of_which_eV": {"zero-point": -0.01, "spin–orbit": -0.01}}]}], "notes": ["In ωB97M-V the lowest dissociative ionisation here is e⁻ + PtI → Pt⁺ + I + 2 e⁻, at 11.17 eV. It's the lowest in the other methods too.", "In ωB97M-V the lowest dissociative attachment here is e⁻ + PtI → Pt + I⁻, at -0.42 eV. It's the lowest in the other methods too."]}, "structures": [{"species": "PtI", "spin": "doublet", "⟨S²⟩_in_ωB97M-V": 0.75, "in_ωB97X-D3(BJ)": {"parts": [{"part": "Pt", "count": 1, "Hirshfeld_charge_e": 0.21, "Hirshfeld_spin": 0.94}, {"part": "I", "count": 1, "distances_Å": {"Pt–I": 2.487}, "Hirshfeld_charge_e": -0.21, "Hirshfeld_spin": 0.06}], "zero_point_energy_eV": 0.014, "harmonic_wavenumbers_cm⁻¹": "227", "atoms_Å": "Pt 0.000 0.000 0.000; I -2.456 0.053 -0.386"}}, {"species": "PtI⁺", "spin": "triplet", "⟨S²⟩_in_ωB97M-V": 2.01, "spins_relaxed": ["singlet", "triplet", "quintet"], "electronic_energies_of_other_low_spins_over_this_one_eV": {"singlet": {"ωB97M-V": 0.08, "PBE0-D3(BJ)": 0.09, "r²SCAN-D4": 0.1, "B2GP-PLYP-D3(BJ)": 0.1, "note": "This is a mixture of spins (⟨S²⟩ is 1.01 in ωB97M-V), so the pure singlet's gap may differ much. It's probably about twice as large."}}, "starts_relaxed": {"by DFT": 9}, "in_ωB97X-D3(BJ)": {"parts": [{"part": "Pt", "count": 1, "Hirshfeld_charge_e": 0.59, "Hirshfeld_spin": 1.17}, {"part": "I", "count": 1, "distances_Å": {"Pt–I": 2.437}, "Hirshfeld_charge_e": 0.41, "Hirshfeld_spin": 0.83}], "zero_point_energy_eV": 0.014, "harmonic_wavenumbers_cm⁻¹": "232", "atoms_Å": "Pt 0.000 0.000 0.000; I -2.405 0.026 -0.393"}}, {"species": "PtI⁻", "spin": "singlet", "spins_relaxed": ["singlet", "triplet"], "starts_relaxed": {"by DFT": 8}, "in_ωB97X-D3(BJ)": {"parts": [{"part": "Pt", "count": 1, "Hirshfeld_charge_e": -0.51}, {"part": "I", "count": 1, "distances_Å": {"Pt–I": 2.462}, "Hirshfeld_charge_e": -0.49}], "zero_point_energy_eV": 0.013, "harmonic_wavenumbers_cm⁻¹": "214", "atoms_Å": "Pt 0.000 0.000 0.000; I -2.433 0.000 -0.375"}}], "notes_on_the_results": {"doubts": ["ωB97M-V is 0.40 eV from CCSD(T) for e⁻ + PtI → Pt⁻ + I, so the main value is unsure.", "The spin–orbit shift, which is only rough for a transition metal's ions, is 0.43 eV for the adiabatic electron affinity (and over 0.1 eV for the adiabatic ionisation energy, the vertical ionisation energy, the anion's vertical detachment energy, the vertical electron affinity and 4 thresholds).", "The singlet of Pt lies too close to its triplet to be sure of its spin.", "In PBE0-D3(BJ) and r²SCAN-D4, PtI at the anion's structure slid away from the electronic state that it started in.", "With the spin–orbit shift, which the relaxation lacks, the relaxed PtI⁺ is 0.12 eV higher than at the neutral's structure, so it may not be the lowest form.", "In r²SCAN-D4 the adiabatic affinity is above the vertical detachment energy, by up to 0.27 eV in electronic energy, which a method's own lowest structures and states couldn't give. These are single points on ωB97X-D3(BJ)'s, so at least one of the two values is poor there."]}, "run_times": ["ωB97X-D3(BJ) relaxations of a neutral species, with its vibrations, and its single points in four functionals and with spin–orbit coupling, and its ions at that structure, its Hartree–Fock orbitals and its dipole in small fields, in PySCF, 3 runs (1 to 2 atoms): 43 to 470 s each on 4 vCPUs (AMD EPYC).", "CCSD(T) in a quadruple-zeta basis, in PySCF, 3 runs (2 atoms): 175 to 241 s each on 8 vCPUs (AMD EPYC).", "ωB97X-D3(BJ) relaxations of a cation, with its vibrations, and its single points in four functionals and with spin–orbit coupling, in PySCF, 3 runs (1 to 2 atoms): 61 to 651 s each on 4 vCPUs (AMD EPYC).", "ωB97X-D3(BJ) relaxations of an anion, with its vibrations, and its single points in four functionals and with spin–orbit coupling, in PySCF, 3 runs (1 to 2 atoms): 39 to 648 s each on 4 vCPUs (AMD EPYC).", "CCSD(T) in a quadruple-zeta basis, in PySCF, 6 runs (1 atoms): 11 to 94 s each on 4 vCPUs (AMD EPYC)."]}